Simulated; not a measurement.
{"series": "Ions by the loss of H from BH₃₋ₙMeₙ, in the gas", "what_changes": "the number of H ligands that Me replaces, n", "about": "These values are gathered from the members' own records, and the series may have further members that aren't given here. A pair of members is compared in the methods that have both. The methods disagree on it if two put it in opposite orders, each by more than any stated margin, and it's otherwise too close to tell if one is within that margin. Signs are counted likewise. A percentage is null where the mean size is within the margin. Agreement between methods doesn't show that they're right.", "quantities": [{"quantity": "the threshold at 0 K of dissociative attachment, with the electron on what is lost, in eV", "methods_and_checks": ["A threshold is the least energy that an electron has to bring for the parts at rest, with no barrier or resonance calculated, and a negative one means that the step gives out energy. Single points in PySCF, in a triple-zeta basis with diffuse functions (quadruple zeta for CCSD(T)), on ωB97X-D3(BJ) structures, with a shared spin–orbit shift and, unless the value is vertical, zero-point energy. A member may never have been made. Each ion has the lowest form that any start reached. Other isomers weren't searched for, and may lie lower. Thresholds of attachment aren't checked against measurements."], "members": [{"member": "e⁻ + BH3 → BH2 + H⁻", "ωB97M-V": 3.76, "PBE0-D3(BJ)": 3.73, "r²SCAN-D4": 3.6, "B2GP-PLYP-D3(BJ)": 3.9, "CCSD(T)": 3.75}, {"member": "e⁻ + BH2Me → BHMe + H⁻", "ωB97M-V": 3.71, "PBE0-D3(BJ)": 3.67, "r²SCAN-D4": 3.54, "B2GP-PLYP-D3(BJ)": 3.85, "CCSD(T)": 3.71}, {"member": "e⁻ + BHMe2 → BMe2 + H⁻", "ωB97M-V": 3.69, "PBE0-D3(BJ)": 3.64, "r²SCAN-D4": 3.51, "B2GP-PLYP-D3(BJ)": 3.83, "CCSD(T)": 3.7}], "agreement": {"margin": 0.05, "all methods": {"on_each_member's_sign": {"agree": 3, "disagree": 0}, "on_each_pair's_order": {"agree": 0, "disagree": 0, "too_close_to_tell": 3}}, "PBE0-D3(BJ) against ωB97M-V": {"on_each_member's_sign": {"agree": 3, "disagree": 0}, "on_each_pair's_order": {"agree": 1, "disagree": 0, "too_close_to_tell": 2}, "mean_difference": -0.04, "mean_absolute_difference_as_percent_of_the_mean_size": 1.1, "mean_absolute_difference_in_changes_between_members_as_percent_of_their_mean_size": null}, "r²SCAN-D4 against ωB97M-V": {"on_each_member's_sign": {"agree": 3, "disagree": 0}, "on_each_pair's_order": {"agree": 1, "disagree": 0, "too_close_to_tell": 2}, "mean_difference": -0.17, "mean_absolute_difference_as_percent_of_the_mean_size": 4.6, "mean_absolute_difference_in_changes_between_members_as_percent_of_their_mean_size": null}, "B2GP-PLYP-D3(BJ) against ωB97M-V": {"on_each_member's_sign": {"agree": 3, "disagree": 0}, "on_each_pair's_order": {"agree": 1, "disagree": 0, "too_close_to_tell": 2}, "mean_difference": 0.14, "mean_absolute_difference_as_percent_of_the_mean_size": 3.8, "mean_absolute_difference_in_changes_between_members_as_percent_of_their_mean_size": null}, "CCSD(T) against ωB97M-V": {"on_each_member's_sign": {"agree": 3, "disagree": 0}, "on_each_pair's_order": {"agree": 0, "disagree": 0, "too_close_to_tell": 3}, "mean_difference": 0.0, "mean_absolute_difference_as_percent_of_the_mean_size": 0.2, "mean_absolute_difference_in_changes_between_members_as_percent_of_their_mean_size": null}}}, {"quantity": "the threshold at 0 K of dissociative ionisation, in eV", "methods_and_checks": ["A threshold is the least energy that an electron has to bring for the parts at rest, with no barrier or resonance calculated, and a negative one means that the step gives out energy. Single points in PySCF, in a triple-zeta basis with diffuse functions (quadruple zeta for CCSD(T)), on ωB97X-D3(BJ) structures, with a shared spin–orbit shift and, unless the value is vertical, zero-point energy. A member may never have been made. Each ion has the lowest form that any start reached. Other isomers weren't searched for, and may lie lower. The check that follows covers only the members that are marked as within it. On 16 measured thresholds of dissociative ionisation (of halomethanes, three hydrides and three carbonyls), ωB97M-V is off by a mean of 0.25 eV (2.1%), which passes the limit of 3% that was set beforehand, as do its trends."], "members": [{"member": "e⁻ + BH3 → BH2⁺ + H + 2 e⁻", "ωB97M-V": 12.68, "PBE0-D3(BJ)": 12.74, "r²SCAN-D4": 12.83, "B2GP-PLYP-D3(BJ)": 12.61, "CCSD(T)": 12.69}, {"member": "e⁻ + BH2Me → BHMe⁺ + H + 2 e⁻", "ωB97M-V": 11.31, "PBE0-D3(BJ)": 11.32, "r²SCAN-D4": 11.35, "B2GP-PLYP-D3(BJ)": 11.3, "CCSD(T)": 11.41}, {"member": "e⁻ + BHMe2 → BMe2⁺ + H + 2 e⁻", "ωB97M-V": 10.32, "PBE0-D3(BJ)": 10.3, "r²SCAN-D4": 10.3, "B2GP-PLYP-D3(BJ)": 10.34, "CCSD(T)": 10.49}], "agreement": {"margin": 0.05, "all methods": {"on_each_member's_sign": {"agree": 3, "disagree": 0}, "on_each_pair's_order": {"agree": 3, "disagree": 0}}, "PBE0-D3(BJ) against ωB97M-V": {"on_each_member's_sign": {"agree": 3, "disagree": 0}, "on_each_pair's_order": {"agree": 3, "disagree": 0}, "mean_difference": 0.0167, "mean_absolute_difference_as_percent_of_the_mean_size": 0.3, "mean_absolute_difference_in_changes_between_members_as_percent_of_their_mean_size": 3.4}, "r²SCAN-D4 against ωB97M-V": {"on_each_member's_sign": {"agree": 3, "disagree": 0}, "on_each_pair's_order": {"agree": 3, "disagree": 0}, "mean_difference": 0.0567, "mean_absolute_difference_as_percent_of_the_mean_size": 0.6, "mean_absolute_difference_in_changes_between_members_as_percent_of_their_mean_size": 7.2}, "B2GP-PLYP-D3(BJ) against ωB97M-V": {"on_each_member's_sign": {"agree": 3, "disagree": 0}, "on_each_pair's_order": {"agree": 3, "disagree": 0}, "mean_difference": -0.02, "mean_absolute_difference_as_percent_of_the_mean_size": 0.3, "mean_absolute_difference_in_changes_between_members_as_percent_of_their_mean_size": 3.8}, "CCSD(T) against ωB97M-V": {"on_each_member's_sign": {"agree": 3, "disagree": 0}, "on_each_pair's_order": {"agree": 3, "disagree": 0}, "mean_difference": 0.0933, "mean_absolute_difference_as_percent_of_the_mean_size": 0.8, "mean_absolute_difference_in_changes_between_members_as_percent_of_their_mean_size": 6.8}}}, {"quantity": "the threshold at 0 K of dissociative attachment, with the electron on what remains, in eV", "methods_and_checks": ["A threshold is the least energy that an electron has to bring for the parts at rest, with no barrier or resonance calculated, and a negative one means that the step gives out energy. Single points in PySCF, in a triple-zeta basis with diffuse functions (quadruple zeta for CCSD(T)), on ωB97X-D3(BJ) structures, with a shared spin–orbit shift and, unless the value is vertical, zero-point energy. A member may never have been made. Each ion has the lowest form that any start reached. Other isomers weren't searched for, and may lie lower. Thresholds of attachment aren't checked against measurements."], "members": [{"member": "e⁻ + BH3 → BH2⁻ + H", "note": "The singlet of BH2⁻ lies too close to its triplet to be sure of its spin.", "ωB97M-V": 4.25, "PBE0-D3(BJ)": 3.91, "r²SCAN-D4": 3.8, "B2GP-PLYP-D3(BJ)": 4.26, "CCSD(T)": 4.22}, {"member": "e⁻ + BH2Me → BHMe⁻ + H", "ωB97M-V": 4.42, "PBE0-D3(BJ)": 4.38, "r²SCAN-D4": 4.4, "B2GP-PLYP-D3(BJ)": 4.48, "CCSD(T)": 4.35}, {"member": "e⁻ + BHMe2 → BMe2⁻ + H", "ωB97M-V": 4.4, "PBE0-D3(BJ)": 4.34, "r²SCAN-D4": 4.34, "B2GP-PLYP-D3(BJ)": 4.39, "CCSD(T)": 4.26}], "agreement": {"margin": 0.05, "all methods": {"on_each_member's_sign": {"agree": 3, "disagree": 0}, "on_each_pair's_order": {"agree": 1, "disagree": 0, "too_close_to_tell": 2}}, "PBE0-D3(BJ) against ωB97M-V": {"on_each_member's_sign": {"agree": 3, "disagree": 0}, "on_each_pair's_order": {"agree": 2, "disagree": 0, "too_close_to_tell": 1}, "mean_difference": -0.147, "mean_absolute_difference_as_percent_of_the_mean_size": 3.4, "mean_absolute_difference_in_changes_between_members_as_percent_of_their_mean_size": 176.5}, "r²SCAN-D4 against ωB97M-V": {"on_each_member's_sign": {"agree": 3, "disagree": 0}, "on_each_pair's_order": {"agree": 2, "disagree": 0, "too_close_to_tell": 1}, "mean_difference": -0.177, "mean_absolute_difference_as_percent_of_the_mean_size": 4.1, "mean_absolute_difference_in_changes_between_members_as_percent_of_their_mean_size": 252.9}, "B2GP-PLYP-D3(BJ) against ωB97M-V": {"on_each_member's_sign": {"agree": 3, "disagree": 0}, "on_each_pair's_order": {"agree": 2, "disagree": 0, "too_close_to_tell": 1}, "mean_difference": 0.02, "mean_absolute_difference_as_percent_of_the_mean_size": 0.6, "mean_absolute_difference_in_changes_between_members_as_percent_of_their_mean_size": 41.2}, "CCSD(T) against ωB97M-V": {"on_each_member's_sign": {"agree": 3, "disagree": 0}, "on_each_pair's_order": {"agree": 1, "disagree": 0, "too_close_to_tell": 2}, "mean_difference": -0.08, "mean_absolute_difference_as_percent_of_the_mean_size": 1.8, "mean_absolute_difference_in_changes_between_members_as_percent_of_their_mean_size": 64.7}}}]}